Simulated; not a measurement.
{"formula": "Ba2H2Se", "space_group": "P-3m1", "property": "lattice thermal conductivity", "of": {"temperature_K": 300}, "method": {"name": "the phonons' Boltzmann equation with three-phonon, four-phonon and isotope scattering, and wave-like tunnelling between branches, on forces from r²SCAN+rVV10", "program": "The DFT code, phono3py 4.13 and FourPhonon 1.3, with our own scripts for the force constants", "known_error": "In our test of r²SCAN near 300 K on 44 crystals that are bonded in three dimensions, it lay typically 13% above single crystals' measured values and 50% above polycrystals', and one in ten was off by a factor of 2. None of those was a metal or a magnet, or held hydrogen."}, "notes": ["The crystal is taken as perfectly ordered, and any mixing of its elements on one kind of site, as in a solid solution, would usually lower the conductivity, and greatly if their masses differ widely.", "The conductivity is a mean over directions, for the perfect lattice as it is at 0 K, whether or not that survives to this temperature.", "The force constants were fitted to the forces in 114 randomly displaced supercells, with Born charges found by perturbation theory with r²SCAN.", "The strongest bonds set the cubic forces' share, which says little of a loosely held atom.", "The carriers' medians are weighted by the heat that each mode carries, and that of the free path needn't be the product of the other two. These medians follow whichever modes still carry the heat, so more scattering can raise them.", "Branches are counted from the lowest at each wavevector.", "The phonons' mesh has 2,601 wavevectors, and a listed mode's share of the heat is that of all its equivalent wavevectors together. The modes nearest Γ also stand for the longer waves that the mesh misses, so their shares, and those of the lowest frequencies, depend on the mesh.", "Tunnelling between branches is in the conductivity, and is left out of the shares of the heat and of the medians.", "The grains' walls are taken to scatter every phonon. The values by axis within one grain include tunnelling.", "Hydrogen's zero-point motion is large, and its effect on the force constants is left out. In our test, r²SCAN gave LiH 1.5 times its measured conductivity, and NaH 3 times a pressed pellet's.", "Wavevectors q are in the reciprocal axes of the conventional cell.", "The remaining notes are on the crystal's structure and ground state.", "The gap in r²SCAN+rVV10 is typically 20 to 30% too narrow, by our tests."], "caution": "Some of these results are doubtful; see the notes after them.", "values": {"conductivity_W_per_m_K": 8.5, "conductivity_by_axis_W_per_m_K": {"a": 8.7, "b": 8.7, "c": 8.1}, "isotopically_pure_conductivity_W_per_m_K": 8.6, "conductivity_in_100_nm_grains_W_per_m_K": 5.1, "conductivity_by_axis_within_one_100_nm_grain_W_per_m_K": {"a": 5.3, "b": 5.3, "c": 4.6}, "frequency_below_which_heat_is_carried_in_100_nm_grains_cm-1": {"50%": 60, "90%": 96}, "percent_of_heat_by_the_lowest_three_branches_in_100_nm_grains": 76, "lattice_thermal_diffusivity_mm2_per_s": 7.2, "isochoric_heat_capacity_MJ_per_m3_K": 1.18, "heat_carriers": {"median_free_path_nm": 49, "median_speed_km_per_s": 1.8, "median_lifetime_ps": 27, "percent_of_heat_capacity_that_carries_half_the_heat": 4.3}, "frequency_below_which_heat_is_carried_cm-1": {"50%": 50, "90%": 88}, "percent_of_heat_by_frequency_cm-1": {"0 to 20": 12, "20 to 40": 26, "40 to 60": 26, "60 to 80": 23, "80 to 100": 8, "100 to 120": 3, "over 120": 2}, "percent_of_heat_by_branch": {"1": 37, "2": 24, "3": 22, "4": 4, "5": 6, "6": 4, "7 to 15": 2}, "modes_that_carry_the_most_heat": [{"branch": 1, "at": "q = (0, 1/17, 1/9)", "equivalent_wavevectors": 6, "frequency_cm-1": 13, "speed_km_per_s": 1.9, "lifetime_ps": 490, "percent_of_heat": 2.3}, {"branch": 3, "at": "q = (1/17, 0, 0)", "equivalent_wavevectors": 6, "frequency_cm-1": 18, "speed_km_per_s": 3.6, "lifetime_ps": 110, "percent_of_heat": 2.1}, {"branch": 1, "at": "q = (1/17, 1/17, 0)", "equivalent_wavevectors": 6, "frequency_cm-1": 16, "speed_km_per_s": 1.9, "lifetime_ps": 440, "percent_of_heat": 1.8}, {"branch": 3, "at": "q = (1/17, 0, 1/9)", "equivalent_wavevectors": 6, "frequency_cm-1": 25, "speed_km_per_s": 3.6, "lifetime_ps": 99, "percent_of_heat": 1.7}, {"branch": 3, "at": "q = (0, 0, 1/9)", "equivalent_wavevectors": 2, "frequency_cm-1": 19, "speed_km_per_s": 3.7, "lifetime_ps": 200, "percent_of_heat": 1.6}, {"branch": 2, "at": "q = (0, 1/17, 1/9)", "equivalent_wavevectors": 6, "frequency_cm-1": 14, "speed_km_per_s": 2.1, "lifetime_ps": 180, "percent_of_heat": 1.1}, {"branch": 1, "at": "q = (1/17, 0, 1/9)", "equivalent_wavevectors": 6, "frequency_cm-1": 14, "speed_km_per_s": 2.1, "lifetime_ps": 180, "percent_of_heat": 1.0}, {"branch": 1, "at": "q = (1/17, 2/17, 1/9)", "equivalent_wavevectors": 12, "frequency_cm-1": 26, "speed_km_per_s": 1.8, "lifetime_ps": 160, "percent_of_heat": 1.0}], "heat_capacity_weighted_anharmonic_linewidth_percent_of_frequency": 2.2, "cubic_forces_at_classical_thermal_displacements_percent_of_harmonic": 22, "four_phonon_percent_of_heat_carrying_phonons_scattering": 9, "tunnelling_percent_of_conductivity": 1}, "structure": {"cell": {"a": 4.565, "c": 7.487}, "sites": [["Ba", "2d", "1/3", "2/3", 0.2585], ["H", "2d", "1/3", "2/3", 0.6194], ["Se", "1a", 0, 0, 0]], "relaxed_in": "r²SCAN+rVV10", "starting_structure": "a calculated one from the Alexandria database"}, "ground_state": {"method": "r²SCAN+rVV10", "program": "dft", "energy_above_hull_meV_per_atom": 40, "magnetic_order": "none"}, "notes_on_the_results": {"notes": ["The conductivity would be 13% higher without four-phonon scattering, and 1% lower in the relaxation-time approximation.", "Our own correction for the longest sound waves, which phono3py's mesh samples poorly, gives 6% of the conductivity.", "By the fitted force constants, the lowest optical mode at Γ is 72 cm⁻¹, moving the atoms mostly perpendicular to c, with 100% of its kinetic energy on Ba; and the lowest mode of the waves that double the cell, at A, is 38 cm⁻¹, moving the atoms mostly perpendicular to c, with 73% of its kinetic energy on Ba and 27% on Se. Under 40 cm⁻¹ the fit can be off by tens of cm⁻¹, and can hide a weak instability. A mode can be low because its atoms are heavy, so these shares needn't show which atom is held most loosely.", "A separate calculation of its harmonic spectrum, by frozen waves, found no imaginary mode at its own wavevectors."]}, "run_times": {"this_property": ["Drawing of randomly displaced supercells: 1 s on 4 vCPUs (AMD EPYC).", "r²SCAN+rVV10 single point, 58 runs: from 3 s (30 atoms, 2×2×2 k-mesh) to 22 s (30 atoms, 3×3×3 k-mesh) on 16 vCPUs, summing to 8.2 min.", "r²SCAN+rVV10 single point, 60 runs: from 4 s to 20 s (both of those: 20 atoms, 2×2×2 k-mesh) on 4 vCPUs, summing to 7.6 min.", "r²SCAN DFPT permittivity and Born charges with their ground state (5 atoms, 144 k-points, further k-points of its own for the field's response): 8 s on 4 vCPUs (AMD EPYC).", "phono3py and FourPhonon, phonon Boltzmann transport with three-phonon scattering and randomly sampled four-phonon processes, after a fit of force constants to given forces (5 atoms, 2,601 three-phonon q-points): 3.0 min on 16 vCPUs (AMD EPYC).", "Together these used 3.5 vCPU-hours."]}}